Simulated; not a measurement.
{"formula": "Ag2AuSiTe4", "space_group": "I-42m", "property": "orbital make-up of the electronic states", "method": {"name": "r²SCAN+rVV10, with Löwdin's projections of the states", "program": "our DFT code", "known_error": "In our tests on 61 crystals, our DFT code and VASP agreed within 0.05 eV on a centre and 1 point on a share nine times in ten, but another choice of orbitals often changes a share by 10 to 60% of itself, and typically moves a centre by 0.1 eV, or by 0.3 for an early metal's d and 0.7 for a metal's p."}, "notes": ["Our DFT code projects the states on free atoms' orbitals, made orthogonal by Löwdin's method, and our own script averages over energy, so counts and shares are approximate.", "A shell's centre is the mean energy of the middle 80% of its filled states, over all its element's atoms, and its marks are the means around their 10% and 90% points. Its count includes its share of the bonds, so a formally empty shell has one too.", "Energies are from the Fermi level, and states are counted down to −12 eV, or −17 for Si 3p, Te 5s and Te 5p. A shell may have gaps between its marks, so its centre is a mean and needn't be a level. Weight in a distant band can pull a mark far out, and the centre too.", "Densities of states are of both spins, and are converged to about 5%, except beside narrow peaks and in dips. Those at the Fermi level are averaged over about 0.1 eV, so beside a steep edge they take in its tail.", "The rest of the states lies in shells that aren't named, such as most elements' outer s, or in no orbital, as between the atoms. Most metals' empty p shells aren't projected on, so their neighbours' counts and shares take in part of that weight.", "These states are calculated without spin–orbit coupling, which would split Au 5d and Te 5p."], "structure": {"cell": {"a": 6.145, "c": 12.541}, "sites": [["Ag", "4d", 0, 0.5, 0.25], ["Au", "2a", 0, 0, 0], ["Si", "2b", 0, 0, 0.5], ["Te", "8i", 0.2375, 0.2375, 0.3821]], "relaxed_in": "r²SCAN+rVV10", "starting_structure": "a calculated one from the Alexandria database"}, "values": {"filled_shells": {"Ag 4d": {"electrons_per_atom": 9.8, "centre_eV": -4.22, "lower_mark_eV": -5.0, "upper_mark_eV": -2.6}, "Au 5d": {"electrons_per_atom": 9.7, "centre_eV": -3.91, "lower_mark_eV": -5.0, "upper_mark_eV": -1.8}, "Si 3p": {"electrons_per_atom": 2.5, "centre_eV": null, "lower_mark_eV": null, "upper_mark_eV": -1.9}, "Te 5s": {"electrons_per_atom": 1.8, "centre_eV": -11.48, "lower_mark_eV": -12.6, "upper_mark_eV": -6.2}, "Te 5p": {"electrons_per_atom": 4.4, "centre_eV": -2.94, "lower_mark_eV": -5.5, "upper_mark_eV": -0.5}}, "states_at_the_fermi_level_per_eV_per_atom": 0.64, "mean_states_per_eV_per_atom_in_ranges_from_the_fermi_level": {"−1.5 to 0 eV": 0.65, "−0.3 to 0 eV": 0.62, "0 to 0.3 eV": 0.39, "0 to 1.5 eV": 0.094}, "shares_at_the_fermi_level_percent": {"Te 5p": 74, "Ag 4d": 10, "Au 5d": 9, "Si 3p": 1, "the rest": 5}, "states_at_the_fermi_level_per_eV_per_atom_of_its_element": {"Ag 4d": 0.26, "Au 5d": 0.45, "Si 3p": 0.054, "Te 5s": 0.006, "Te 5p": 0.95}}, "ground_state": {"method": "r²SCAN+rVV10", "program": "our DFT code", "energy_above_hull_meV_per_atom": 61, "magnetic_order": "none"}, "notes_on_the_results": {"notes": ["Part of Si 3p lies far down, among the s bands, which pull its lower mark down to −11.6 eV, and can pull its centre too, which comes out at −5.07 eV, so neither is given as a value.", "Within 1.5 eV of the Fermi level the density of states, per eV and atom and averaged over about 0.1 eV, is highest (0.95) at −1.00 eV. It stays above half of that from −1.73 to −0.33 eV, which reaches beyond those 1.5 eV. Unaveraged, it is under 0.002, as in a gap or a very light band, from about +0.43 to +1.13 eV."]}, "run_times": {"this_property": ["Our DFT code, r²SCAN+rVV10 single point with density of states (8 atoms, 7×7×7 k-mesh, 12×12×12 k-mesh for the density of states): 42 s on 16 vCPUs (AMD EPYC)."]}}